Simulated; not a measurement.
{"formula": "Cr7C3", "space_group": "Pnma", "property": "relaxed structure and ground state", "method": {"name": "LDA", "program": "dft", "in_general": "The crystal is relaxed with density functional theory in a plane-wave PAW code, using LDA, the local density approximation, with spin. DFT starts from a learned potential's guess (PET-MAD or PET-OMat) where that lies near the starting structure, and from the starting structure too where the guess goes far. A few collinear magnetic orders are tried wherever a moment survives, and the relaxation keeps the starting symmetry unless such an order lowers it. All this is at 0 K, for perfectly ordered crystals, without zero-point energy, spin–orbit coupling, a Hubbard U or long-range dispersion forces.", "caveats": ["Its PAW files were made for PBE, and in tests two programs' LDA formation energies typically differed by 0.01 eV per atom, and by 0.02 in oxides."]}, "structure": {"cell": {"a": 4.412, "b": 6.788, "c": 11.859}, "sites": [["Cr", "4c", 0.0555, 0.25, 0.1263], ["Cr", "4c", 0.2318, 0.25, 0.7059], ["Cr", "4c", 0.2504, 0.25, 0.9173], ["Cr", "8d", 0.0615, 0.0656, 0.3125], ["Cr", "8d", 0.2486, 0.0663, 0.5236], ["C", "4c", 0.4651, 0.25, 0.0616], ["C", "8d", 0.0271, 0.0348, 0.8418]], "relaxed_in": "LDA", "starting_structure": "a measured one from the Crystallography Open Database", "before_relaxation": {"space_group": "Pnma", "cell": {"a": 4.526, "b": 7.01, "c": 12.142}, "sites": [["Cr", "4c", 0.057, 0.25, 0.126], ["Cr", "4c", 0.25, 0.25, 0.706], ["Cr", "4c", 0.261, 0.25, 0.916], ["Cr", "8d", 0.056, 0.064, 0.311], ["Cr", "8d", 0.25, 0.065, 0.521], ["C", "4c", 0.459, 0.25, 0.062], ["C", "8d", 0.028, 0.029, 0.842]]}}, "values": {"volume_Å3_per_atom": 8.88, "density_g_per_cm3": 7.48, "formation_energy_eV_per_atom": -0.204, "band_gap_eV": 0.0, "magnetic_order": "none"}, "measured": ["Measured at an unlisted temperature: a = 4.526 Å, b = 7.010 Å and c = 12.142 Å (Annales de Chimie (Paris) 5, 461, 1970; COD 1009019). The relaxed volume is 7.8% smaller. In the measured cell, the relaxed fractional coordinates put every atom within 0.09 Å of its measured place."], "notes_on_the_results": {"notes": ["Relaxed Cr₇C₃: space group Pnma, 40 atoms in the primitive cell, 8.88 Å³ per atom, 7.48 g/cm³", "Neighbours: Cr1 and Cr4 have 3 C at 1.96 to 2.00 Å and 11 Cr at 2.50 to 2.66 Å. Cr2 has 4 C (2 at 2.04 and 2 at 2.36 Å, the nearest two 92° apart) and 11 Cr at 2.44 to 2.71 Å. Cr3 has 3 C (1 at 1.96 and 2 at 1.98 Å) and 12 Cr at 2.49 to 2.71 Å. Cr5 has 4 C (2 at 2.03, 1 at 2.39 and 1 at 2.47 Å, the nearest two 146° apart) and 11 Cr at 2.44 to 2.64 Å. C1 and C2 have 8 Cr (6 at 1.96 to 2.04 and 2 at 2.36 to 2.47 Å).", "Formation energy: −0.204 eV per atom, from bcc Cr (space group Im-3m) and graphite (space group P6_3/mmc).", "Magnetism: no moments. No lower state came from starting with parallel or opposed spins.", "Band gap (LDA): none, so it is a metal. The density of states at the Fermi level, averaged over about 0.1 eV, is 0.78 per eV per atom."]}, "run_times": {"this_calculation": ["The learned potential PET-OMat, first guess at the structure, which DFT may not use (40 atoms): 16 s on 4 vCPUs (AMD EPYC).", "LDA single point, 3 runs (40 atoms): from 36 s (96 k-points, light settings) to 1.7 min (24 k-points, spin-polarised) on 4 vCPUs (Intel Xeon), summing to 3.9 min.", "LDA single point, 23 runs: from 18 s (40 atoms, 96 k-points, spin-polarised, light settings) to 3.6 min (80 atoms, 48 k-points, spin-polarised, light settings) on 16 vCPUs, summing to 15 min.", "LDA relaxation (40 atoms, 112 k-points, 8 steps): 66 s on 16 vCPUs (Intel Xeon).", "LDA single point with band energies (40 atoms, 120 k-points, bands at 130 k-points): 37 s on 16 vCPUs (AMD EPYC).", "Together these used 4.7 vCPU-hours."]}}